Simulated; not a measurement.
{"formula": "In2GaBi", "space_group": "P2_1/m", "property": "electric field gradients and quadrupole couplings", "method": {"name": "r²SCAN+rVV10", "program": "dft", "known_error": "In our tests on 74 crystals, 83 quadrupole couplings of various elements lay typically 10% from the measured ones, and within 25% four times in five, though small ones can be far off."}, "notes": ["The gradients are for atoms at rest. Vzz is the tensor's principal value of largest size. A coupling is the size of eQVzz/h, for the isotope's tabulated quadrupole moment Q (Stone, IAEA, INDC(NDS)-0833, 2021, and for Bi arXiv:2503.19488). The gradients are calculated with harder PAW data than usual, which can change the gradients at elements other than Bi by about a tenth.", "Spin–orbit coupling is left out, which can move the gradients at and beside In and Bi. In our tests it moved some heavy elements' by next to nothing, and Bi's in Bi₂Se₃ by over half."], "caution": "Some of these results are doubtful; see the notes after them.", "structure": {"cell": {"a": 4.342, "b": 9.453, "c": 5.402, "beta": 110.32}, "sites": [["In", "4f", 0.1689, 0.0549, 0.2861], ["Ga", "2e", 0.8152, 0.25, 0.5445], ["Bi", "2e", 0.489, 0.25, 0.9466]], "relaxed_in": "r²SCAN+rVV10", "starting_structure": "a calculated one from the Alexandria database"}, "values": {"sites": {"In": {"Vzz_1e21_V_per_m2": -4.49, "asymmetry": 0.27, "isotope": "115In", "quadrupole_coupling_size_MHz": 83.8, "highest_NQR_line_MHz": 13.9}, "Ga": {"Vzz_1e21_V_per_m2": -1.33, "asymmetry": 0.12, "isotope": "69Ga", "quadrupole_coupling_size_MHz": 5.49, "highest_NQR_line_MHz": 2.75}, "Bi": {"Vzz_1e21_V_per_m2": 22.6, "asymmetry": 0.14, "Vzz_axis": "towards a neighbouring Ga", "isotope": "209Bi", "quadrupole_coupling_size_MHz": 231, "highest_NQR_line_MHz": 38.4}}}, "ground_state": {"method": "r²SCAN+rVV10", "program": "dft", "energy_above_hull_meV_per_atom": 101, "magnetic_order": "none"}, "notes_on_the_results": {"notes": ["By Löwdin's projections, Bi's p orbital along the axis of Vzz holds 0.91 electrons, and the two across it 1.03 each on average. These counts move charge from anions to cations, so they compare only between sites with like neighbours, and to about 0.03 electron. In our tests an imbalance of under 0.2 electron followed the gradient poorly.", "At In and Ga, a coarser mesh of k-points may change the gradient by up to a quarter, or by 0.04 × 10²¹ V/m² where it is small."]}, "run_times": {"this_property": ["r²SCAN+rVV10 single point with electric field gradients, 2 runs (8 atoms, 800 eV cutoff): 91 s (960 k-points) and 2.5 min (1,980 k-points) on 16 vCPUs (Intel Xeon).", "r²SCAN+rVV10 single point (8 atoms, 432 k-points): 21 s on 16 vCPUs (Intel Xeon).", "Together these used 69 vCPU-minutes."]}}